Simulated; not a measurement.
{"formula": "Bi4O3(BO3)2", "space_group": "P2_1/c", "property": "elastic stiffness", "method": {"name": "r²SCAN, from the stresses under strains of about 1% with the atoms relaxed, at 0 K", "program": "dft", "known_error": "In our tests of r²SCAN on semiconductors and insulators without moments, the bulk modulus was typically 6% from the measured one (167 crystals), and the shear modulus 4%, mostly too high (57)."}, "notes": ["The constants are the independent ones, in Voigt's notation, with x along a and y in the plane of a and b.", "The first three moduli are a polycrystal's, as Hill's means of Reuss's and Voigt's bounds, and they give the sound speeds and the Debye temperature. The hydrostatic bulk modulus is a single crystal's, in the limit of zero pressure. The minimum conductivity is Cahill's estimate of what vibrations alone would carry in the same solid fully disordered, at high temperature, and isn't the crystal's.", "An elastically stable crystal can still have unstable vibrations.", "The values leave out spin–orbit coupling.", "The remaining notes are on the crystal's structure and ground state.", "With spin–orbit coupling a gap in r²SCAN is usually too narrow, so it needn't be nearer the real one than the gap without."], "caution": "The crystal's structure or ground state is in some doubt; see the notes after the results.", "structure": {"cell": {"a": 11.14, "b": 6.635, "c": 11.083, "beta": 90.89}, "sites": [["Bi", "4e", 0.0036, 0.0769, 0.1585], ["Bi", "4e", 0.1565, 0.5639, 0.0199], ["Bi", "4e", 0.3053, 0.0489, 0.9908], ["Bi", "4e", 0.492, 0.0167, 0.3467], ["B", "4e", 0.2518, 0.2346, 0.7661], ["B", "4e", 0.2754, 0.7423, 0.2453], ["O", "4e", -0.0003, 0.6036, 0.8946], ["O", "4e", 0.1165, 0.5996, 0.5041], ["O", "4e", 0.1595, 0.678, 0.2206], ["O", "4e", 0.1783, 0.2299, 0.8665], ["O", "4e", 0.2123, 0.1847, 0.1586], ["O", "4e", 0.3127, 0.7119, 0.8604], ["O", "4e", 0.3524, 0.7449, 0.6481], ["O", "4e", 0.3645, 0.1568, 0.7828], ["O", "4e", 0.421, 0.1547, 0.5135]], "relaxed_in": "r²SCAN", "starting_structure": "a measured one from the Crystallography Open Database"}, "values": {"bulk_modulus_GPa": 75.2, "shear_modulus_GPa": 35.4, "young_modulus_GPa": 91.8, "poisson_ratio": 0.3, "elastically_stable": true, "elastic_constants_GPa": {"C11": 127, "C12": 59.8, "C13": 48.7, "C22": 94.7, "C23": 52.1, "C33": 145, "C44": 40.5, "C55": 37.2, "C66": 39.6, "C15": -15.6, "C25": 2.4, "C35": -9.3, "C46": -0.4}, "density_g_per_cm3": 8.12, "hydrostatic_bulk_modulus_GPa": 73.9, "bulk_modulus_bounds_GPa": [73.9, 76.4], "shear_modulus_bounds_GPa": [33.6, 37.2], "universal_anisotropy_index": 0.57, "bulk_over_shear_modulus": 2.12, "young_moduli_along_x_y_z_GPa": [80.5, 56.7, 112], "linear_compressibilities_along_x_y_z_per_TPa": [3.9, 6.1, 3.53], "longitudinal_sound_speed_km_per_s": 3.88, "transverse_sound_speed_km_per_s": 2.09, "mean_sound_speed_km_per_s": 2.33, "debye_temperature_K": 290, "minimum_lattice_thermal_conductivity_W_per_m_K": 0.78}, "ground_state": {"method": "r²SCAN", "program": "dft", "energy_above_hull_meV_per_atom": 0, "magnetic_order": "none"}, "notes_on_the_results": {"notes": ["The remaining notes are on the crystal's structure and ground state.", "The ground state's band edges weren't searched for again with spin–orbit coupling, so its gap with that may be too wide.", "Without spin–orbit coupling, a wide gap in r²SCAN of an oxide of Bi is typically within about 10% of the measured edge of absorption."]}, "run_times": {"this_property": ["r²SCAN relaxation in a fixed cell for the elastic constants, 4 runs (60 atoms, 24 k-points): from 5 s (4 steps) to 8 s (8 steps) on one H100 GPU, summing to 29 s.", "r²SCAN relaxation in a fixed cell for the elastic constants, 3 runs (60 atoms, 24 k-points, 8 steps): 3.2 to 7.1 min each on 4 vCPUs, summing to 15 min.", "r²SCAN relaxation in a fixed cell for the elastic constants, 2 runs (60 atoms, 24 k-points, 7 steps): 68 s to 2.0 min each on 16 vCPUs.", "Together these used 1.9 vCPU-hours and 29 s of an H100."]}}